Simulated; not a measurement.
{"formula": "ZnAl2S4", "space_group": "I-4", "property": "surface energy and band edges", "of": {"face": "(0 0 1)", "terminations": ["half a plane of Al, with 2 S at 1.25 Å beneath it as cut", "half a plane of Al, with 2 S at 1.25 Å beneath it as cut"]}, "method": {"name": "r²SCAN on a slab, with HSE06 for the band edges that are marked so", "program": "dft", "known_error": "In our tests on ten faces, ionisation energies were on average 0.4 eV off in HSE06 and 0.8 in r²SCAN, and up to 1.1 and 1.7 too low (MgO), and seven faces' affinities 0.3 and 0.4 eV off on average, and up to 0.9 and 1.2; the surface energy is untested."}, "notes": ["The band edges are the crystal's own, and leave out the face's states in the gap, which either side may hold.", "The cut leaves half of one plane on each side, and a face that ends in a whole plane can have very different values.", "The cut breaks 7.1 Al–S (2.26 Å) bonds per nm², for the two new faces together.", "The slab's two sides end in the same planes, but their atoms may lie differently, so its energy and stress are their means, and any pair of numbers has one for each.", "The slab is bare and stoichiometric. A learned potential (PET-OMat) chose its cut and starting positions, from which r²SCAN relaxed it, with its middle held. A reconstruction may have been missed.", "The remaining notes are on the crystal's structure and ground state.", "The gap in r²SCAN is typically 20 to 30% too narrow, by our tests."], "caution": "Some of these results are doubtful; see the notes after them.", "structure": {"cell": {"a": 5.314, "c": 10.348}, "sites": [["Zn", "2a", 0, 0, 0], ["Al", "2b", 0, 0, 0.5], ["Al", "2c", 0, 0.5, 0.25], ["S", "8g", 0.2434, 0.2433, 0.6291]], "relaxed_in": "r²SCAN", "starting_structure": "a calculated one from the Open Quantum Materials Database", "slab": {"atoms": 56, "thickness_A": 20.7, "surface_cell": {"a": 7.51, "b": 7.51, "gamma": 90.0}}}, "values": {"mean_surface_energy_J_per_m2": 0.94, "ionisation_energy_eV": [8.2, 8.2], "electron_affinity_eV": [4.53, 4.52], "ionisation_energy_hse06_eV": [8.68, 8.68], "electron_affinity_hse06_eV": [4.39, 4.39], "filled_surface_states_above_valence_top_eV": 2.0, "mean_tensile_surface_stress_averaged_over_directions_N_per_m": -0.9, "outer_atoms_move_out_from_slab_middle_A": [{"Al": -2.63}, {"Al": -2.63}]}, "ground_state": {"method": "r²SCAN", "program": "dft", "energy_above_hull_meV_per_atom": 0, "magnetic_order": "none"}, "notes_on_the_results": {"notes": ["Relaxing forms new Al–S bonds of 2.30 Å in place of severed ones.", "It moves Al atoms by up to 2.6 Å, so the values are of a face that has rearranged, and may no longer end as it was cut."]}, "run_times": {"this_property": ["The learned potential PET-OMat, first guess at the structure, which DFT may not use (7 atoms): 9 s on 4 vCPUs (AMD EPYC).", "The learned potential PET-OMat, screening and relaxations of candidate slabs, 4 runs (at most 128 atoms): from 62 s (1 face) to 6.2 min (13 faces) on 16 vCPUs, summing to 10 min.", "r²SCAN single point, 21 runs: from 10 s (42 atoms, 9 k-points, cell with vacuum) to 3.5 min (42 atoms, 81 k-points, cell with vacuum) on 16 vCPUs, summing to 14 min.", "r²SCAN single point, 7 runs: from 6 s (7 atoms, 112 k-points) to 17 s (42 atoms, 4 k-points, cell with vacuum) on 4 vCPUs (AMD EPYC), summing to 65 s.", "r²SCAN relaxation in a fixed cell, 6 runs (cell with vacuum): from 21 s (42 atoms, 9 k-points, 6 steps) to 85 s (56 atoms, 6 k-points, 5 steps) on 16 vCPUs (AMD EPYC), summing to 4.1 min.", "r²SCAN single point with band energies, 3 runs (cell with vacuum): from 36 s (56 atoms, 9 k-points, bands at 20 k-points) to 79 s (84 atoms, 8 k-points, bands at 17 k-points) on 16 vCPUs (AMD EPYC), summing to 3.0 min.", "r²SCAN single point with band energies, 2 runs (7 atoms, bands at 1 k-point): 4 s (4×4×4 k-mesh) and 8 s (32 k-points) on 4 vCPUs.", "HSE06 single point with band energies (7 atoms, 32 k-points, bands at 2 k-points): 7 s on 16 vCPUs (AMD EPYC).", "HSE06 single point, 3 runs (cell with vacuum): from 22 s (42 atoms, 4 k-points) to 57 s (56 atoms, 4 k-points) on 16 vCPUs (AMD EPYC), summing to 1.8 min.", "Together these used 9.0 vCPU-hours.", "These runs were for 6 cuts of its faces together."]}}